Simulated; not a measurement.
{"formula": "Li2CaPuF8", "space_group": "I-4", "property": "magnetic ground state among collinear orders", "method": {"name": "r²SCAN", "program": "dft", "known_error": "On compounds of Ce, Yb and the actinides in our tests, it told rightly whether a magnet has a net moment or is an antiferromagnet in 29 of 41, and gave moments to 30 of 43 that have no magnetic order."}, "notes": ["The moments are spins alone, and a site's is that within a sphere whose radius is about 0.4 of its atom's shortest bond.", "The values with spin–orbit coupling rest on a further run, with no atom moved and the spins started along c. All the others leave it out. A small change in an actinide's spin doesn't show that the coupling matters little.", "A partly filled 5f shell has several states in r²SCAN, and a calculation can end in one that is up to 0.1 eV per atom above the lowest, with another gap and another ranking of the magnetic orders.", "The moments on plutonium are the spins alone, without the orbital moment, which opposes the spin and is usually as large or larger. The real moments on plutonium, and their order, may be quite different, or they may vanish.", "r²SCAN puts the filled 5f levels of plutonium too high and the empty ones too low, so the real gap may be much wider than r²SCAN's, as it was by 1.5 to 2 eV in our tests of three dioxides.", "With spin–orbit coupling a gap in r²SCAN is usually too narrow, so it needn't be nearer the real one than the gap without."], "caution": "Some of these results are doubtful; see the notes after them.", "values": {"magnetic_order": "ferromagnetic", "kind_of_order_is_decided_in_this_method": false, "net_moment_μB_per_formula_unit": 4.0, "magnetisation_T": 0.32, "site_moments_μB": {"Pu": 3.56}, "with_spin_orbit": {"sizes_of_spin_moments_μB": {"Pu": 3.41}, "net_spin_moment_μB_per_formula_unit": 3.85}, "without_it_on_the_same_k_points": {"sizes_of_spin_moments_μB": {"Pu": 3.56}, "net_spin_moment_μB_per_formula_unit": 4.0}, "list_of_orders_from_another_structure_or_filling": [{"order": "spins opposed in half of the Pu–Pu pairs at 5.18 Å and half at 6.58 Å", "energy_meV_per_magnetic_atom": -94}, {"order": "spins opposed in all of the Pu–Pu pairs at 5.18 Å and half at 6.58 Å", "energy_meV_per_magnetic_atom": -94}, {"order": "parallel spins", "energy_meV_per_magnetic_atom": 0}, {"order": "spins opposed in none of the Pu–Pu pairs at 5.18 Å and all at 6.58 Å", "energy_meV_per_magnetic_atom": 0.3}]}, "structure": {"cell": {"a": 5.187, "c": 10.918}, "sites": [["Li", "2a", 0, 0, 0], ["Li", "2c", 0, 0.5, 0.25], ["Ca", "2b", 0, 0, 0.5], ["Pu", "2d", 0, 0.5, 0.75], ["F", "8g", 0.1594, 0.2733, 0.9122], ["F", "8g", 0.1703, 0.7759, 0.3304]], "relaxed_in": "r²SCAN", "starting_structure": "a calculated one from the Alexandria database"}, "ground_state": {"method": "r²SCAN", "program": "dft", "energy_above_hull_meV_per_atom": 0}, "notes_on_the_results": {"notes": ["By their coarse meshes of k-points, the list's energies can be several meV off.", "The magnetic order is undecided, since the lowest states are too close to rank with confidence. One of them has opposed spins and no net moment, and the values are for another.", "This is the lowest state found from four collinear starts. The list's distances and energies, per Pu, are from rougher runs with fewer k-points, on the structure to which parallel spins first relaxed. With the two compared states relaxed and with the full k-points, the best other state lies within 0.1 meV per Pu of it.", "Parallel spins gain 105 meV per Pu by a distortion that changes the crystal's symmetry, to which an opposed order led, and the comparison allows for that. Much of that gain may come from another filling of the f orbitals, and not from the atoms' moves.", "A distortion to a lower symmetry strains the crystal by up to 0.6% and shifts atoms by up to 0.04 Å, which is averaged out in the structure that is given.", "The list is from before parallel spins gained 105 meV per Pu, so its differences hold much of that gain, and aren't couplings of the spins."]}}